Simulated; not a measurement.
{"formula": "Ca2YSe3", "space_group": "Immm", "property": "electric field gradients and quadrupole couplings", "method": {"name": "r²SCAN+rVV10", "program": "dft", "known_error": "In our tests on 74 crystals, 83 quadrupole couplings of various elements lay typically 10% from the measured ones, and within 25% four times in five, though small ones can be far off."}, "notes": ["The gradients are for atoms at rest. Vzz is the tensor's principal value of largest size. A coupling is the size of eQVzz/h, for the isotope's tabulated quadrupole moment Q (Stone, IAEA, INDC(NDS)-0833, 2021). A site's number counts its element's sites in the structure's order."], "caution": "Some of these results are doubtful; see the notes after them.", "values": {"sites": {"Ca": {"Vzz_1e21_V_per_m2": -0.31, "asymmetry": 0.29, "Vzz_axis": "along b (towards a neighbouring Se)", "isotope": "43Ca", "quadrupole_coupling_size_MHz": 0.307, "highest_NQR_line_MHz": 0.065}, "Y": {"Vzz_1e21_V_per_m2": 1.73, "asymmetry": 0.3}, "Se1": {"Vzz_1e21_V_per_m2": 3.14, "asymmetry": 0.29}, "Se2": {"Vzz_1e21_V_per_m2": -1.61, "asymmetry": 0.26}}}, "structure": {"cell": {"a": 4.108, "b": 5.821, "c": 12.414}, "sites": [["Ca", "4i", 0, 0, 0.3321], ["Y", "2a", 0, 0, 0], ["Se", "2d", 0.5, 0, 0.5], ["Se", "4j", 0.5, 0, 0.1639]], "relaxed_in": "r²SCAN+rVV10", "starting_structure": "a calculated one from the Alexandria database"}, "ground_state": {"method": "r²SCAN+rVV10", "program": "dft", "energy_above_hull_meV_per_atom": 20, "magnetic_order": "none"}, "notes_on_the_results": {"notes": ["At Y, Se1 and Se2, a coarser mesh of k-points may change the gradient by up to a quarter, or by 0.04 × 10²¹ V/m² where it is small.", "The remaining notes are on the crystal's structure and ground state.", "Another structure of this formula, one from OQMD in space group P-3m1, lies 10 meV per atom below the crystal."]}, "run_times": {"this_property": ["r²SCAN+rVV10 single point with electric field gradients, 2 runs (6 atoms): 10 s (1,280 k-points) and 14 s (2,880 k-points) on 16 vCPUs (AMD EPYC)."]}}